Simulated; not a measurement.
{"formula": "LiCaGdS3", "space_group": "C2/m", "property": "refractive index and optical absorption", "method": {"name": "r²SCAN by independent particles, moved to HSE06's gap, without excitons, local fields, phonons or spin–orbit coupling", "program": "dft", "known_error": "We have no test on magnets, and in our tests on 54 other crystals with direct gaps over 1.2 eV, it missed the refractive index measured below the gap by 3% on average."}, "notes": ["In a magnet one shift for all transitions is crude, and those within an ion's own shell, which colour many such crystals, are missing. r²SCAN misplaces the f levels of Gd, so the transitions from or to them are unreliable.", "The onsets share the error of HSE06's gap. In our tests on 150 semiconductors to which it gave 1 to 4 eV, HSE06 missed the measured gap by 0.3 eV on average, and was up to about 1 eV too narrow in ionic ones.", "Coordinates of k are in the reciprocal axes of the conventional cell.", "The remaining notes are on the crystal's structure and ground state.", "The gap in r²SCAN is typically 20 to 30% too narrow, by our tests.", "r²SCAN can choose the wrong magnetic order, or give one to a crystal that really has none."], "structure": {"cell": {"a": 16.925, "b": 3.893, "c": 8.114, "beta": 104.29}, "sites": [["Li", "4i", -0.0017, 0, 0.6998], ["Ca", "4i", 0.3701, 0, 0.9355], ["Gd", "4i", 0.3338, 0, 0.4044], ["S", "2a", 0, 0, 0], ["S", "2d", 0, 0.5, 0.5], ["S", "4i", 0.166, 0, 0.3505], ["S", "4i", 0.1761, 0, 0.8325]], "relaxed_in": "r²SCAN", "starting_structure": "a calculated one from the Open Quantum Materials Database"}, "values": {"refractive_index_at_long_wavelengths": 2.32, "electronic_permittivity": 5.37, "refractive_index_at_589_nm": 2.45, "refractive_index_at_589_nm_by_polarisation": {"at 5° from c": 2.41, "nearly perpendicular to the bc plane": 2.46, "along b": 2.47}, "birefringence_at_long_wavelengths": 0.043, "birefringence_at_589_nm": 0.054, "abbe_number": null, "onset_of_direct_absorption_at_1_per_μm_eV": 2.87, "onset_above_band_gap_eV": 0.49, "onset_of_direct_absorption_at_10_per_μm_eV": 3.57, "direct_absorption_at_589_nm_per_μm": 0, "efficiency_of_an_ideal_solar_cell_0.5_μm_thick_by_direct_absorption_percent": 5.0}, "ground_state": {"method": "r²SCAN", "program": "dft", "energy_above_hull_meV_per_atom": 40, "magnetic_order": "antiferromagnetic"}, "notes_on_the_results": {"notes": ["Every transition is moved up by 0.52 eV, which makes the least direct gap 2.63 eV, as in HSE06. The band gap in HSE06 is 2.38 eV, and without phonons nothing is absorbed between the two.", "The transition across r²SCAN's least direct gap, at the zone-boundary point k = (1, 0, 0), is weak: its Kane energy 2|p|²/m is 0.01 eV, as a mean over polarisations. The first transition at that point whose mean Kane energy is 1 eV or more lies 0.88 eV higher.", "Some polarisation reaches 1 per μm at 2.80 eV, and at 3.00 eV all of them do, a spread of 0.20 eV. The first polarisation lies at 34° from a and the last at 37° from a, 70° apart. In between, the strongest absorption falls back to 1.5 per μm, at 2.91 eV.", "Up to 10 eV, the mean ε₂, smoothed by 0.1 eV, has a peak of 7.6 at 6.9 eV.", "The mean index rises by 0.1181 from 656 to 486 nm, for an Abbe number of 12.3, which doesn't count, since the crystal absorbs at or near those wavelengths.", "Sunlight (AM1.5G) offers 7.7 mA/cm² above the band gap of 2.38 eV, of which a film 500 nm thick on a mirror, with no reflection at its front, absorbs 2.6 by direct transitions. With only the radiative loss of a perfect absorber with that gap, a film's efficiency would be 5.0%."]}, "run_times": {"this_property": ["HSE06 single point with band energies (12 atoms, 36 k-points, bands at 4 k-points, spin-polarised): 92 s on 16 vCPUs (Intel Xeon).", "r²SCAN single point with independent-particle optics (12 atoms, 160 k-points, 80-point k-mesh for the optics, 133 bands, k·p interpolation between the k-points, spin-polarised): 89 s on 16 vCPUs (Intel Xeon).", "r²SCAN single point with independent-particle optics (12 atoms, 160 k-points, 1 k-point for the optics, 55 empty bands, spin-polarised): 79 s on 16 vCPUs (Intel Xeon).", "Together these used 69 vCPU-minutes."]}}